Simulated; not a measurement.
{"formula": "Na6MnTe4", "space_group": "P6_3mc", "property": "Bader charges", "method": {"name": "r²SCAN+rVV10, with Bader's analysis of the density", "program": "our DFT code", "known_error": "In our tests on over 100 crystals, our DFT code's and VASP's mean charges of an element differed by 0.01 e in the median, and by about 0.3 e at most, in perchlorates, where our DFT code's match a calculation with all the electrons."}, "notes": ["A Bader charge is not an oxidation state: in a salt it's usually smaller, and in an alloy it also counts how the atoms share the space.", "Our own script averages the atoms' charges, and gives any maximum of the density on a bond between two like atoms of a non-metal or metalloid to those atoms.", "The values leave out spin–orbit coupling.", "The remaining notes are on the crystal's structure and ground state.", "Without a U, the gap in r²SCAN+rVV10 of a compound with moments on an open d shell can be several times too narrow.", "With spin–orbit coupling a gap in r²SCAN+rVV10 is usually too narrow, so it needn't be nearer the real one than the gap without.", "r²SCAN+rVV10 can choose the wrong magnetic order, or give one to a crystal that really has none."], "caution": "The crystal's structure or ground state is in some doubt; see the notes after the results.", "values": {"mean_charges_e": {"Na": 0.84, "Mn": 0.88, "Te": -1.48}, "mean_basin_volumes_Å3": {"Na": 10.9, "Mn": 16.2, "Te": 60.5}}, "structure": {"cell": {"a": 9.999, "c": 7.62}, "sites": [["Na", "6c", 0.1498, 0.8502, 0], ["Na", "6c", 0.4738, 0.5262, 0.3271], ["Mn", "2b", "1/3", "2/3", 0.7056], ["Te", "2b", "1/3", "2/3", 0.0644], ["Te", "6c", 0.1842, 0.8158, 0.5964]], "relaxed_in": "r²SCAN+rVV10", "starting_structure": "a measured one from the Crystallography Open Database"}, "ground_state": {"method": "r²SCAN+rVV10", "program": "our DFT code", "energy_above_hull_meV_per_atom": 6, "magnetic_order": "antiferromagnetic"}, "notes_on_the_results": {"notes": ["The remaining notes are on the crystal's structure and ground state.", "The ground state's band edges weren't searched for again with spin–orbit coupling, so its gap with that may be too wide."]}, "run_times": {"this_property": ["Our DFT code, r²SCAN+rVV10 single point with Bader charges (44 atoms, 48 k-points, spin-polarised): 5.6 min on 16 vCPUs (AMD EPYC)."]}}